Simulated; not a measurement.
{"formula": "Zr4Rh7Ge6", "space_group": "Im-3m", "property": "phonon-limited electrical resistivity", "method": {"name": "Harmonic phonons and their coupling to the electrons by linear response in r²SCAN, without spin–orbit coupling, and then the Boltzmann equation, whose result our own script scales to the converged plasma energy", "program": "dft", "known_error": "In our tests it gave 0.35 to 1.6 times the measured resistivities of 37 compounds, and typically 0.85 times."}, "notes": ["The mesh of phonons stands for a supercell 14 Å wide. The electrons' smearing of 0.4 eV, with which the phonons were calculated, can hide a weak charge-density wave. For the sums over the Fermi surface, the phonons and their coupling were interpolated onto a much denser mesh.", "The wire is a square one along an edge of the cubic cell, whose walls scatter every electron diffusely. Wires in other directions may differ: in our two tests on cubic metals, they gave up to 7% more in NiAl, and about twice as much in ReO₃.", "In our tests on 20 superconductors, λ in r²SCAN was typically 1.5 times the value inferred from experiment."], "caution": "Some of these results are doubtful; see the notes after them.", "values": {"resistivity_300K_microohm_cm": 96, "resistivity_rise_300K_percent_per_K": 0.36, "resistivity_77K_microohm_cm": 14, "resistivity_of_8nm_wire_along_best_of_three_axes_300K_microohm_cm": 130, "current_weighted_mean_free_path_300K_nm": 4.0, "drude_lifetime_300K_fs": 12, "electronic_thermal_conductivity_by_wiedemann_franz_300K_W_per_m_K": 7.6, "plasma_energy_eV": 2.1, "root_mean_square_fermi_speed_1e6_m_per_s": 0.29, "states_of_both_spins_at_fermi_level_per_eV_per_atom": 0.32, "electron_phonon_coupling_lambda": 0.34, "transport_electron_phonon_coupling": 0.37, "phonon_energy_below_which_half_of_the_transport_coupling_lies_meV": 18, "phonon_energy_below_which_half_of_the_resistivity_at_77K_lies_meV": 16}, "structure": {"cell": {"a": 8.153}, "sites": [["Zr", "8c", 0.25, 0.25, 0.25], ["Rh", "2a", 0, 0, 0], ["Rh", "12d", 0.25, 0, 0.5], ["Ge", "12e", 0.3156, 0, 0]], "relaxed_in": "r²SCAN", "starting_structure": "a calculated one from the Alexandria database"}, "ground_state": {"method": "r²SCAN", "program": "dft", "energy_above_hull_meV_per_atom": 0, "magnetic_order": "none"}, "notes_on_the_results": {"notes": ["In μΩ cm, the resistivity is 1207 times the transport coupling, λ_tr, over the square of the plasma energy in eV, times 0.95 for how fully 300 K excites the phonons, and times 1.00 for the rest: the current favours the states that scatter least, and the bands change within kT of the Fermi level. The rise with temperature and the value at 77 K are by Ziman's formula, which at 77 K lay 10 to 80% above the full Boltzmann equation in our tests.", "The mean free path isn't scaled to the converged plasma energy, and its convergence with the mesh for the Fermi surface wasn't checked. With an eighth of the points on the mesh for the Fermi surface, the resistivity comes out 2% lower, and the wire's differs by 2%. The full mesh's density of states is within 3% of the converged one. The phonons' own mesh wasn't refined."]}, "run_times": {"this_property": ["r²SCAN single point, 2 runs (17 atoms): 7 s (32 k-points) and 12 s (7×7×7 k-mesh) on 4 vCPUs.", "r²SCAN relaxation (17 atoms, 6×6×6 k-mesh, 2 steps): 13 s on 4 vCPUs (AMD EPYC).", "r²SCAN DFPT electron–phonon coupling with its ground state, Boltzmann resistivity and Eliashberg equations (17 atoms, 4×4×4 k-mesh, 2×2×2 q-mesh, 12×12×12 fine k- and q-mesh): 26 min on 60 vCPUs (Intel Xeon).", "Together these used 26 vCPU-hours."]}}